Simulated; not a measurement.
{"formula": "Sr2Sn", "space_group": "Pnma", "property": "point defect", "of": {"defect": "interstitial Sn"}, "method": {"name": "DD-RSH-CAM supercell at one k-point, with the atoms held where r²SCAN left them after a search in PBEsol, and corrected for its size", "program": "VASP 6.6.1, with our DFT code for the band gap and the permittivities, and pydefect 0.10.1 for the correction"}, "notes": ["Those differ slightly, which adds to the error of any difference between the runs, and can by itself fail a check.", "Charges from +4 to −2 were calculated, in a supercell of 48 atoms whose images lie 13.2 Å apart. There, at one mean-value k-point, away from Γ, VASP relaxed 32 defect structures with PBEsol, and then, with r²SCAN, the best at each charge that the defect held. A relaxation stops, often at its first step in the second functional, once it is predicted to gain under 4 meV more in the first or 8 meV in the second, and that gain is counted. One that runs out of steps may have up to 50 meV left. The size correction (after Kumagai and Oba) uses a static permittivity of 21 to 25 by axis, from our DFT code's perturbation theory with r²SCAN. That functional gives this crystal a direct gap of only 0.52 eV, so the permittivity is a rough one, from a coarse k-mesh that avoids the points of high symmetry.", "Each charge's spin was chosen at a k-point that splits degenerate levels, and in PBEsol unless another came close there, so a higher one may be the true one. Only its likeliest places were calculated, so a lower one may have been missed. Only the nearest neighbours are listed, so longer bonds may be left out."], "caution": "Some of these results are doubtful; see the notes after them.", "values": {"host_band_gap_eV": 0.55, "stable_charges": [2, 1, 0, -1, -2], "transition_levels": [{"charges": "+2/+1", "above_valence_band_eV": 0.02, "below_conduction_band_eV": 0.53}, {"charges": "+1/0", "above_valence_band_eV": 0.16, "below_conduction_band_eV": 0.39}, {"charges": "0/-1", "above_valence_band_eV": 0.49, "below_conduction_band_eV": 0.06}, {"charges": "-1/-2", "above_valence_band_eV": 0.55, "below_conduction_band_eV": 0.01}]}, "structure": {"cell": {"a": 8.462, "b": 5.377, "c": 10.102}, "sites": [["Sr", "4c", 0.0205, 0.25, 0.1793], ["Sr", "4c", 0.1544, 0.25, 0.5745], ["Sn", "4c", 0.2518, 0.25, 0.8941]], "relaxed_in": "r²SCAN", "starting_structure": "a measured one from the Crystallography Open Database"}, "ground_state": {"method": "r²SCAN", "program": "our DFT code", "energy_above_hull_meV_per_atom": 0, "magnetic_order": "none"}, "notes_on_the_results": {"notes": ["VASP then ran DD-RSH-CAM on five of the defect's structures and on the perfect cell, with the atoms held. Those are the states that were stable in r²SCAN or might become so, and the hybrid hasn't tested any other charge. The valence-band top is the perfect cell's highest level, moved by r²SCAN's step from its k-point to the true top, and the gap of 0.6 eV is DD-RSH-CAM's by our DFT code. These values leave out spin–orbit coupling, which narrows the ground state's gap by 0.02 eV. DD-RSH-CAM's share of exact exchange falls from 100% at short range to 8% at long range, which is the inverse of the crystal's electronic permittivity, and is half way between at 0.4 Å.", "As the Fermi level rises through the gap, the defect's charge goes from +2 to +1, then 0, then −1, then −2. (+2/+1) lies 0.02 eV above the valence-band top and 0.53 eV below the conduction-band bottom. (+1/0) lies 0.16 eV above the valence-band top and 0.39 eV below the conduction-band bottom. (0/−1) lies 0.49 eV above the valence-band top and 0.06 eV below the conduction-band bottom. (−1/−2) lies 0.55 eV above the valence-band top and 0.01 eV below the conduction-band bottom.", "Counting from the valence-band top, the study from r²SCAN's energies, in HSE06's gap of 0.6 eV, has (+1/0) at 0.14 eV; (0/−1) at 0.47 eV; (−1/−2) at 0.58 eV. That puts (+1/0) 0.45 eV, (0/−1) 0.13 eV and (−1/−2) 0.01 eV below HSE06's conduction-band bottom.", "At a charge of +2, it has 2 Sn at 2.76 to 3.13 Å and 4 Sr at 3.08 to 3.24 Å. At a charge of +1, with one unpaired electron and 38% of the atoms' spin on one Sn, it has 2 Sn at 2.79 to 3.14 Å and 4 Sr at 3.10 to 3.24 Å. At a charge of 0, it has 2 Sn at 3.01 Å and 7 Sr at 3.06 to 3.63 Å, and one Sr atom has moved 1.3 Å away from it. At a charge of −1, with one unpaired electron and 51% of the atoms' spin on two Sn, it has 1 Sn at 2.77 Å and 3 Sr at 3.13 to 3.31 Å, and one Sn atom has moved 1.3 Å away from it. At a charge of −2, it has 1 Sn at 2.82 Å and 5 Sr at 3.11 to 3.41 Å, and one Sn atom has moved 1.3 Å away from it.", "That near the valence-band top, and at so high a charge, (+2/+1) may not lie in the gap at all, given the error of the correction for the cell's size. That near the conduction-band bottom, and at so high a charge, (−1/−2) may not lie in the gap at all, given the error of the correction for the cell's size. Not every starting structure settled in the search for a distortion that traps an electron at a charge of +2, so a lower state at a charge of +1 may have been missed.", "In r²SCAN another spin lay about as low at a charge of 0. The hybrid wasn't run with that spin, so such a charge may be more stable than it seems here.", "The charges +1 and −1 are stable by 0.07 eV at most, which is within this method's error, so they may not all be stable.", "The remaining notes are on the crystal's structure and ground state.", "Learned potentials relaxed some other structures of this formula and put them higher, and DFT didn't calculate them, so one may still be lower.", "At its size, the gap in r²SCAN is typically 20 to 40% too narrow, by our tests, and can be under half the real one."], "on_the_method": {"known_error": "This sort of defect wasn't checked systematically, but donors' levels deeper than 0.1 eV were 0.4 eV from measured ones on average, and anion vacancies' 0.2 eV."}}, "run_times": {"this_property": ["Our DFT code, r²SCAN DFPT permittivity and Born charges with their ground state (12 atoms, 90 k-points, further k-points of its own for the field's response): 91 s on 16 vCPUs (AMD EPYC).", "Our DFT code, RPA@r²SCAN dielectric matrix at one q-point with its ground state (12 atoms, 2 k-points, 1,917 empty bands, 150 eV screening cutoff): 81 s on 16 vCPUs (AMD EPYC).", "Our DFT code, DD-RSH-CAM single point (12 atoms, 32 k-points): 80 s on 32 vCPUs (AMD EPYC).", "Our DFT code, DD-RSH-CAM's screened stand-in single point with band energies (12 atoms, 32 k-points, bands at 2 k-points): 1.7 min on 32 vCPUs (AMD EPYC).", "Our DFT code, r²SCAN single point, 2 runs (12 atoms): 14 s (24 k-points) and 25 s (90 k-points) on 4 vCPUs (Intel Xeon).", "Our DFT code, HSE06 single point with band energies (12 atoms, 32 k-points, bands at 2 k-points): 91 s on 32 vCPUs (AMD EPYC).", "Our DFT code, r²SCAN single point with band energies (12 atoms, 54 k-points, bands at 4 k-points): 20 s on 4 vCPUs (Intel Xeon).", "Our DFT code, r²SCAN DFPT permittivity and Born charges with their ground state (12 atoms, 24 k-points): 2.7 min on 16 vCPUs (AMD EPYC).", "Our DFT code, r²SCAN DFPT Γ-point phonons with their ground state (12 atoms, 24 k-points): 6.1 min on 16 vCPUs (AMD EPYC).", "pydefect, finite-size charge corrections, 35 runs: 2 to 3 s each on 4 vCPUs (AMD EPYC), summing to 89 s.", "Its runs, timed or not, include those on the perfect crystal, and the semilocal search for the defect's structures."]}}